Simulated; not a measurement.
{"formula": "ScTi2Te4", "space_group": "C2/m", "property": "electric field gradients and quadrupole couplings", "method": {"name": "r²SCAN+rVV10", "program": "dft", "known_error": "In our tests on 74 crystals, none a known magnet or with a U, 83 quadrupole couplings lay typically 10% from the measured ones, but small ones can be far off, and in four salts with nearly degenerate d orbitals Fe's Mössbauer splittings were mostly 1.6 to 3 times too large."}, "notes": ["The gradients are for atoms at rest. Vzz is the tensor's principal value of largest size. A coupling is the size of eQVzz/h, for the isotope's tabulated quadrupole moment Q (Stone, IAEA, INDC(NDS)-0833, 2021). A site's number counts its element's sites in the structure's order.", "Spin–orbit coupling is left out, which can move the gradients at and beside Te. In our tests it moved some heavy elements' by next to nothing, and Bi's in Bi₂Se₃ by over half.", "The gradients are those of the magnetic state, whose order, uneven filling of the orbitals or slight distortion can give a site a gradient or an asymmetry that the structure's symmetry forbids. Where it makes a site's atoms differ, the largest is given. An NQR line leaves out the hyperfine field of that order, which would split it.", "The remaining notes are on the crystal's structure and ground state.", "r²SCAN+rVV10 can give a metal moments that are too large, or that the real one lacks, and can choose the wrong order."], "caution": "Some of these results are doubtful; see the notes after them.", "values": {"sites": {"Sc": {"Vzz_1e21_V_per_m2": -2.01, "asymmetry": 0.43, "Vzz_axis": "at 52° to its shortest bond (to Te)", "isotope": "45Sc", "quadrupole_coupling_size_MHz": 10.7, "highest_NQR_line_MHz": 2.25}, "Ti": {"Vzz_1e21_V_per_m2": -1.96, "asymmetry": 0.74, "isotope": "49Ti", "quadrupole_coupling_size_MHz": 11.7, "highest_NQR_line_MHz": 2.36}, "Te1": {"Vzz_1e21_V_per_m2": 3.97, "asymmetry": 0.29}, "Te2": {"Vzz_1e21_V_per_m2": -3.1, "asymmetry": 0.03}}}, "structure": {"cell": {"a": 14.841, "b": 3.942, "c": 7.012, "beta": 116.63}, "sites": [["Sc", "2a", 0, 0, 0], ["Ti", "4i", 0.253, 0, 0.2981], ["Te", "4i", 0.1137, 0, 0.458], ["Te", "4i", 0.3602, 0, 0.0256]], "relaxed_in": "r²SCAN+rVV10", "starting_structure": "a calculated one from the Alexandria database"}, "ground_state": {"method": "r²SCAN+rVV10", "program": "dft", "energy_above_hull_meV_per_atom": 7, "magnetic_order": "antiferromagnetic", "kind_of_order_is_decided_in_this_method": false}, "notes_on_the_results": {"notes": ["At Ti, Te1 and Te2, a coarser mesh of k-points may change the gradient by up to a quarter, or by 0.04 × 10²¹ V/m² where it is small.", "The remaining notes are on the crystal's structure and ground state.", "The magnetic order is undecided, since the lowest states are too close to rank with confidence."]}, "run_times": {"this_property": ["r²SCAN+rVV10 single point with electric field gradients, 2 runs (14 atoms, spin-polarised): 52 s (240 k-points) and 91 s (520 k-points) on 16 vCPUs (AMD EPYC)."]}}